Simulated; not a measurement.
{"formula": "PaTe2At2", "space_group": "C2/m", "property": "refractive index and optical absorption", "method": {"name": "r²SCAN+rVV10 by independent particles, moved to HSE06's gap, without excitons, local fields, phonons or spin–orbit coupling", "program": "dft"}, "notes": ["The remaining notes are on the crystal's structure and ground state.", "Nearly all the compounds of At from which the hull is built are copies of like elements' compounds, so a missing competing phase is likelier than usual.", "Few compounds of Pa have been made, so a missing competing phase is likelier than usual.", "Spin–orbit coupling, left out unless a result names it, is strong in At. In our r²SCAN tests it raised four astatides' formation energies by 0.2 eV per At atom, lowered KAtF₄'s by as much, and narrowed the astatides' gaps by up to 0.9 eV.", "A partly filled 5f shell has several states in r²SCAN, and a calculation can end in one that is up to 0.1 eV per atom above the lowest, with another gap and another ranking of the magnetic orders. In our tests, r²SCAN's volumes for metals with moments on uranium, plutonium or americium ran from 6% too small to 15% too large.", "The ground state's moments on protactinium are the spins alone, without the orbital moments that spin–orbit coupling brings. The real moments on protactinium, and their order, may be quite different, and in many such metals they vanish.", "r²SCAN+rVV10 can choose the wrong magnetic order, or give one to a crystal that really has none."], "caution": "Some of these results are doubtful; see the notes after them.", "values": {"refractive_index_at_589_nm": null, "onset_of_direct_absorption_at_1_per_μm_eV": null}, "structure": {"cell": {"a": 7.72, "b": 14.15, "c": 7.858, "beta": 110.68}, "sites": [["Pa", "4g", 0, 0.1356, 0], ["Te", "4i", 0.1307, 0, 0.3394], ["Te", "4i", 0.3426, 0, 0.1223], ["At", "8j", 0.2331, 0.2058, 0.7452]], "relaxed_in": "r²SCAN+rVV10", "starting_structure": "a guess, made by putting other elements into another crystal's structure, with its cell estimated from like compounds, by learned potentials and a fit to DFT's volumes"}, "ground_state": {"method": "r²SCAN+rVV10", "program": "dft", "energy_above_hull_meV_per_atom": 10, "magnetic_order": "antiferromagnetic", "kind_of_order_is_decided_in_this_method": false}, "notes_on_the_results": {"notes": ["The unshifted direct gap is under 0.15 eV. The dipoles grow as one over that gap, and a shift doesn't shrink them, so the absorption near the edge can be far too high. So none of the figures in these notes is given as a value.", "Optical spectrum by independent particles, in the DFT code with r²SCAN+rVV10, without excitons, local fields, phonons or spin–orbit coupling. Every transition is moved up by 1.13 eV, which makes the least direct gap 1.25 eV, as in HSE06. That is also its band gap, to within 0.02 eV.", "The transition across r²SCAN+rVV10's least direct gap is forbidden or nearly so: its Kane energy 2|p|²/m is under 0.01 eV. The first one at that point whose mean Kane energy is 1 eV or more lies 2.82 eV higher.", "Averaged over polarisations, absorption reaches 1 per μm (10⁴ cm⁻¹) at 1.25 eV, which is at the band gap of 1.24 eV, and 10 per μm at 1.61 eV. At 589 nm (2.10 eV) it is 5.5 per μm.", "Some polarisation reaches 1 per μm at 1.25 eV, and at 1.35 eV all of them do, a spread of 0.10 eV. The first polarisation lies at 30° from c and the last at 27° from b, 89° apart.", "Up to 8 eV, the mean ε₂, smoothed by 0.1 eV, has peaks of 5.9 at 1.7 eV, 7.3 at 3.7 eV and 9.0 at 6.2 eV.", "With the ions held, the mean permittivity is 8.09 in the static limit, for a long-wave index of 2.84 and a birefringence of 0.641. At 589 nm the mean refractive index is 2.53 (2.36 at 15° from b, 2.55 at 41° from a and 2.69 at 24° from c), with a birefringence of 0.329. That photon's energy lies above the direct gap, so the index there is the real part of a complex one, and can change fast with the wavelength. The mean index rises by 0.3675 from 656 to 486 nm, for an Abbe number of 4.2, which doesn't count, since the crystal absorbs at or near those wavelengths.", "Sunlight (AM1.5G) offers 37.9 mA/cm² above the band gap of 1.24 eV, of which a film 500 nm thick on a mirror, with no reflection at its front, absorbs 37.5. With only the radiative loss of a perfect absorber with that gap, the film's efficiency would be 32.7%.", "The shift exceeds the gap that it corrects, so the strength of the absorption near the edge is uncertain. In a magnet one shift for all transitions is crude, and those within an ion's own shell, which colour many such crystals, are missing. Its magnetic order, with its orbitals, has less symmetry than the given structure, and so adds to any difference between polarisations. Domains, or warmth, would average that part out. Local fields would lower the index and the absorption most for light polarised perpendicular to its layers. With Pa and At, spin–orbit coupling could lower the edge by anything from almost nothing to about 1.2 eV, and no value from this spectrum is corrected for that. If p, d or f levels of Pa, Te and At form a band edge, spin–orbit coupling mixes them, which can brighten a weak or forbidden transition, though not one that parity forbids, and can shrink the spread between polarisations. r²SCAN+rVV10 misplaces the f levels of Pa, so the transitions from or to them are unreliable.", "The remaining notes are on the crystal's structure and ground state.", "The magnetic order is undecided, since the lowest states are too close to rank with confidence.", "In its magnetic order, a distortion strains the crystal by up to 0.2% and shifts atoms by up to 0.04 Å, which is averaged out in the structure that is given.", "In r²SCAN+rVV10, a gap as narrow as this crystal's is often half the real one, or less."], "on_the_method": {"known_error": "Our tests don't cover a spectrum that fails its checks."}}, "run_times": {"this_property": ["HSE06 single point with band energies, 2 runs (20 atoms, 12 k-points, bands at 6 k-points, spin-polarised): 2.3 to 2.7 h each on 32 vCPUs (Intel Xeon).", "PBEsol+U single point, 2 runs (20 atoms, 4 k-points, spin-polarised): 33 s to 1.9 min each on 4 vCPUs (Intel Xeon).", "PBEsol+U single point (20 atoms, 4 k-points, spin-polarised): 3.0 min on 16 vCPUs (Intel Xeon).", "PBEsol+U search for the lowest filling of the orbitals (20 atoms, 4 k-points, spin-polarised, light settings): 12 min on 4 vCPUs (Intel Xeon).", "r²SCAN+rVV10 single point with independent-particle optics (20 atoms, 144 k-points, 182 empty bands, k·p interpolation between the k-points, spin-polarised): 3.5 h on 32 vCPUs (Intel Xeon).", "r²SCAN+rVV10 single point with independent-particle optics (20 atoms, 144 k-points, 1 k-point for the optics, 76 empty bands, spin-polarised): 42 min on 16 vCPUs (Intel Xeon).", "Together these used 284 vCPU-hours."]}}